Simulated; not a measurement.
{"formula": "Zr2Fe3Ru", "space_group": "P6_3/mmc", "property": "relaxed structure and formation energy", "method": {"name": "r²SCAN", "program": "dft", "known_error": "On magnetic metals in our tests, it missed measured formation enthalpies by 0.08 eV per atom and volumes by 2% on average. Its competing phases and elements may have used any of our builds. Put on one zero, their energies agreed within 0.13 meV per atom in nine of ten, but about one magnetic run in fifty ended in another state."}, "notes": ["A learned potential took the relaxation's first steps, and DFT finished it. No distortion of lower symmetry was looked for, except any that an order of spins or orbitals brings, so the crystal may be unstable against one.", "The hull is built from a list of measured and predicted phases of these elements, in the same method. Most of those were relaxed by a learned potential and then loosely by DFT, which in a few left the potential's cell as it was.", "In our tests the cohesive energies of 22 transition metals missed by 0.4 eV per atom on average, and a compound carries its elements' errors in proportion.", "The states at the Fermi level are averaged over about 0.1 eV.", "The formation energy is relative to ω-Zr (lower in r²SCAN than its usual form), ferromagnetic bcc Fe and hcp Ru.", "Our list of phases has no other structure of this formula, so none was compared.", "r²SCAN puts the magnetic metals Cr, Fe and Co too low in energy beside many of their compounds, so one that has been made can seem unstable, most of all where that element is among its competing phases. In our tests, the formation energies of CoSb, Co₂P, Zr₂Co, HfCo₂, FeGe, FeSi and Cr₃Si lay about 0.1 to 0.2 eV per atom above measured ones, but those of Pt's alloys with Cr or Fe (CrPt₃, FePt, FePt₃ and Fe₃Pt) lay about as far below.", "r²SCAN can give a metal moments that are too large, or that the real one lacks, and can choose the wrong order."], "values": {"formation_energy_eV_per_atom": -0.264, "energy_above_hull_meV_per_atom": 80, "cohesive_energy_eV_per_atom": 5.54, "band_gap_eV": 0.0, "states_at_fermi_level_per_eV_per_atom": 0.58, "unenhanced_sommerfeld_coefficient_mJ_per_K2_per_mol_of_atoms": 1.36, "density_g_per_cm3": 8.12, "volume_Å3_per_atom": 15.37, "magnetic_order": "ferrimagnetic", "kind_of_order_is_decided_in_this_method": true, "net_moment_μB_per_formula_unit": 6.2, "dimensions_of_bonding": 3, "is_polar": false, "nearest_neighbours_Å": {"Fe–Fe": 2.47, "Fe–Ru": 2.57, "Zr–Ru": 2.95}, "neighbours": {"Zr": "3 Ru at 2.95 Å, 9 Fe (6 at 2.97 and 3 at 2.99 Å) and 4 Zr (3 at 3.08 and 1 at 3.17 Å)", "Fe": "4 Fe (2 at 2.47 and 2 at 2.56 Å), 2 Ru at 2.57 Å and 6 Zr (4 at 2.97 and 2 at 2.99 Å) [icosahedron]", "Ru": "6 Fe at 2.57 Å and 6 Zr at 2.95 Å [icosahedron]"}, "lowest_mixture_of_other_formulas": [{"formula": "ZrFe2", "space_group": "Fd-3m", "share_of_atoms": 0.333, "formation_energy_eV_per_atom": -0.199, "structure_is_from": "the Materials Project"}, {"formula": "ZrFe5", "space_group": "F-43m", "share_of_atoms": 0.333, "formation_energy_eV_per_atom": -0.113, "structure_is_by_analogy": true}, {"formula": "ZrRu", "space_group": "Pm-3m", "share_of_atoms": 0.333, "formation_energy_eV_per_atom": -0.72, "structure_is_from": "the Materials Project"}], "energy_above_that_mixture_meV_per_atom": 80}, "structure": {"cell": {"a": 5.028, "c": 8.423}, "sites": [["Zr", "4f", "1/3", "2/3", 0.0617], ["Fe", "6h", 0.8302, 0.6604, 0.25], ["Ru", "2a", 0, 0, 0]], "relaxed_in": "r²SCAN", "before_relaxation": {"source": "a calculated one from the Alexandria database", "space_group": "P6_3/mmc", "cell": {"a": 4.984, "c": 8.444}, "sites": [["Zr", "4f", "1/3", "2/3", 0.0644], ["Fe", "6h", 0.83, 0.66, 0.25], ["Ru", "2a", 0, 0, 0]]}}, "run_times": {"relaxation_and_ground_state": ["The learned potential PET-OMat, first guess at the structure, which DFT may not use (12 atoms): 9 s on 4 vCPUs (AMD EPYC).", "r²SCAN single point (12 atoms, 75 k-points, spin-polarised): 20 s on 4 vCPUs (Intel Xeon).", "r²SCAN relaxation, 4 runs (spin-polarised): from 13 s (12 atoms, 320 k-points, 6 steps) to 49 s (12 atoms, 320 k-points, 5 steps) on 16 vCPUs (AMD EPYC), summing to 1.9 min.", "r²SCAN single point, 5 runs (12 atoms, light settings): from 18 s (320 k-points) to 51 s (320 k-points, spin-polarised) on 4 vCPUs (Intel Xeon), summing to 2.5 min.", "r²SCAN single point, 10 runs (spin-polarised): from 14 s (12 atoms, 320 k-points, light settings) to 25 s (24 atoms, 300 k-points) on 16 vCPUs, summing to 3.2 min.", "r²SCAN single point with band energies (12 atoms, 600 k-points, bands at 125 k-points, spin-polarised): 26 s on 16 vCPUs (AMD EPYC).", "Together these used 1.7 vCPU-hours."]}}